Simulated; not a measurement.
{"formula": "Sr2CaLaSe4", "space_group": "P2/m", "property": "plasma frequency and Fermi velocity", "method": {"name": "r²SCAN+rVV10", "program": "The DFT code and BoltzTraP2 26.3.1", "known_error": "In our tests on 28 metals, its plasma frequencies missed the measured ones by 13% in the median and were mostly too high, most of all in the magnets Fe and FeSn, at 1.7 and 2.6 times the measured."}, "notes": ["BoltzTraP2 interpolated the bands from 660 irreducible k-points. The sums over the Fermi surface are at 300 K, without spin–orbit coupling. The plasma frequency is Drude's, unscreened. All electrons are taken to have one mean free path λ, which isn't calculated. Correlations that make electrons heavier are left out."], "values": {"plasma_frequency_eV": 3.12, "rms_fermi_velocity_1e5_m_per_s": 6.36, "resistivity_times_mean_free_path_1e-16_ohm_m2": 32.2, "lowest_plasma_frequency_eV": 2.9, "highest_plasma_frequency_eV": 3.29, "resistivity_times_mean_free_path_along_best_axis_1e-16_ohm_m2": 29.7, "resistivity_times_mean_free_path_along_worst_axis_1e-16_ohm_m2": 38.1}, "structure": {"cell": {"a": 7.479, "b": 4.305, "c": 7.51, "beta": 109.39}, "sites": [["Sr", "1a", 0, 0, 0], ["Sr", "1e", 0.5, 0.5, 0], ["Ca", "1f", 0, 0.5, 0.5], ["La", "1g", 0.5, 0, 0.5], ["Se", "2m", 0.2429, 0, 0.7388], ["Se", "2n", 0.2483, 0.5, 0.2572]], "relaxed_in": "r²SCAN+rVV10", "starting_structure": "a calculated one from the Alexandria database"}, "ground_state": {"method": "r²SCAN+rVV10", "program": "dft", "energy_above_hull_meV_per_atom": 43, "magnetic_order": "none"}, "notes_on_the_results": {"notes": ["The plasma frequency is 3.29 eV along b, 3.17 along [101] and 2.90 along [10−1], with a root mean square of 3.12. On their own k-mesh, these sums have 0.26 states per eV and atom at the Fermi level.", "The resistivity times λ is 29.7 × 10⁻¹⁶ Ω m² along b, 30.1 along [101] and 38.1 along [10−1], with a harmonic mean of 32.2."]}, "run_times": {"this_property": ["r²SCAN+rVV10 single point with band energies, 5 runs (8 atoms, 224 k-points): from 12 s (bands at 100 k-points) to 21 s (bands at 660 k-points) on 16 vCPUs (AMD EPYC), summing to 88 s.", "BoltzTraP2, band interpolation and Boltzmann transport, 3 runs (8 atoms): from 3 s (2 bands, 100 irreducible k-points) to 4 s (3 bands, 660 irreducible k-points) on 4 vCPUs (AMD EPYC), summing to 10 s.", "Together these used 24 vCPU-minutes."]}}